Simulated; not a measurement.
{"material": "amorphous C₆₇B₂₈Si₅ at 2.778 g/cm³", "nominal_atomic_percent": {"B": 28.0, "C": 67.0, "Si": 5.0}, "how_its_cells_were_made": "Learned potentials (NEPs) cooled 6 melts of about 100 atoms (starting temperature 4200 to 4600 K) at 9.3 to 39 K/ps, at the stated density. Of several coolings of each, the amorphous one of lowest energy was annealed by the learned potential PET-MAD. The amorphous ones were 5 from NEP89. VASP, in r²SCAN+rVV10 without spin, then relaxed each glass's atoms at 0 K. Springs hindered gas molecules from forming while it was hot. The density is an input. So fast a quench leaves far more dangling bonds than a real film has, and the composition may really crystallise or unmix.", "remarks": ["Some of these results are doubtful; see the notes after them."], "cell": "Number 4 of 5. One cell's values scatter about the glass's.", "atoms_in_the_cell": {"B": 28, "C": 67, "Si": 5}, "structure": {"method": "A learned potential's quench, last relaxed in r²SCAN+rVV10 by our DFT code.", "cubic_cell_side_angstrom": 9.069, "positions_angstrom": {"B": [[5.02, 2.22, 1.2], [0.99, 2.02, 5.34], [2.43, 0.13, 4.46], [8.09, 6.6, 1.24], [5.0, 3.16, 5.77], [3.89, 6.02, 8.34], [6.16, 0.96, 0.38], [3.96, 8.95, 2.16], [8.47, 1.91, 6.09], [7.57, 2.38, 1.12], [2.48, 2.25, 0.4], [2.34, 1.25, 2.78], [6.69, 0.09, 2.47], [7.49, 2.71, 7.25], [8.23, 7.69, 7.77], [8.32, 1.03, 7.6], [0.21, 4.37, 7.29], [7.23, 2.17, 5.12], [6.98, 4.59, 5.82], [2.91, 7.31, 6.21], [4.37, 8.4, 6.66], [3.78, 0.12, 8.84], [8.93, 0.64, 3.72], [0.49, 2.08, 2.07], [6.19, 6.4, 2.64], [5.87, 6.99, 6.75], [3.86, 5.75, 5.56], [3.46, 3.44, 8.88]], "C": [[4.43, 0.8, 0.93], [6.55, 1.66, 2.06], [1.76, 4.9, 0.14], [1.65, 7.76, 6.89], [3.68, 5.33, 1.62], [8.19, 7.52, 3.92], [1.95, 0.94, 5.8], [8.92, 3.01, 3.25], [5.29, 5.89, 4.64], [1.38, 3.99, 6.37], [1.71, 1.5, 8.33], [2.13, 3.85, 2.56], [6.81, 7.33, 0.47], [1.03, 3.89, 3.66], [4.2, 4.86, 2.83], [6.23, 5.9, 5.64], [6.42, 3.46, 4.89], [2.36, 4.89, 1.47], [2.63, 4.27, 6.91], [1.17, 0.2, 3.12], [2.87, 4.79, 8.23], [5.57, 8.37, 5.75], [3.0, 7.76, 4.64], [6.82, 1.53, 8.05], [4.92, 3.13, 8.96], [7.01, 8.77, 0.7], [1.32, 8.28, 2.03], [5.51, 5.15, 3.36], [3.85, 0.61, 7.39], [5.6, 6.92, 1.3], [8.28, 0.03, 1.08], [8.69, 2.05, 4.42], [1.66, 3.38, 4.97], [1.64, 7.78, 8.32], [7.68, 8.83, 3.72], [8.32, 5.27, 3.28], [7.69, 4.32, 7.17], [1.98, 2.46, 1.88], [8.37, 8.8, 6.6], [2.45, 1.06, 7.1], [8.27, 5.14, 0.43], [0.37, 1.35, 8.6], [0.48, 4.81, 8.77], [0.2, 7.29, 4.87], [2.75, 8.08, 0.12], [3.74, 4.21, 5.92], [8.81, 1.42, 0.9], [6.34, 3.83, 3.41], [0.37, 7.71, 8.82], [0.43, 8.02, 6.1], [3.31, 4.02, 3.42], [4.58, 6.0, 0.67], [7.72, 6.5, 3.01], [2.52, 6.41, 4.86], [1.1, 6.24, 4.55], [6.95, 6.83, 8.0], [7.51, 3.99, 1.26], [3.1, 3.63, 4.76], [5.62, 2.63, 2.69], [7.23, 5.3, 8.29], [7.77, 4.0, 2.8], [3.56, 0.79, 3.53], [4.2, 6.74, 7.02], [0.16, 7.95, 1.17], [5.4, 8.03, 2.44], [2.62, 8.18, 1.52], [0.49, 5.21, 3.86]], "Si": [[5.93, 4.55, 0.28], [7.0, 0.2, 5.43], [4.57, 2.09, 4.08], [4.79, 7.72, 4.22], [5.13, 2.03, 7.4]]}}, "density": {"method": "It's an input.", "g_per_cm3": 2.78}, "pressure": {"method": "The static pressure at that density, in r²SCAN+rVV10 by our DFT code.", "known_error": "It was within 1.5 GPa of VASP's in 19 films. It depends on the quench, and isn't a prediction of a deposited film's stress.", "gpa": 9.5}, "thermal_conductivity": {"method": "Calculated by the harmonic theory of Allen and Feldman, in r²SCAN+rVV10 without spin, by our plane-wave PAW DFT code. That relaxed the cell's atoms again at its volume, to 0.003 eV/Å, and found its force constants by perturbation theory, at 500 eV and the k-point (¼, ¼, ¼). They were interpolated to 4×4×4 wavevectors. The long-ranged forces of the Born charges are left out in this cell, where the filled and empty levels at that k-point, which may be a defect's, lie within 0.5 eV, and the levels there are smeared by 0.05 eV. A mode's diffusivity sums its couplings to the others by the heat flux, and we gave that sum's delta function a Gaussian's standard deviation of 2.5 meV, which is four spacings of the lower half of the modes. The modes have Bose–Einstein statistics, and the structure is frozen at every temperature. Anharmonicity, the long free paths of sound waves, any electrons' heat and a film's interfaces are left out.", "known_error": "It failed its check, and can read far too low. For 17 films of silicon nitride, silicon and carbon at room temperature, it gave a median 0.7 of the measured value, and 0.4 to 1.0 for eight in ten. It told them apart no better than one constant does. Hydrogenated silicon came out at a third of the measured value, and a bulk diamond-like carbon at under a tenth. Three carbon films read 0.8 to 1.5 at room temperature, and 0.4 to 0.9 at 100 K.", "cautions": ["Some of these results are doubtful; see the notes after them."], "at_300_k_w_per_m_k": 1.73, "along_x_y_and_z_at_300_k_w_per_m_k": [1.89, 1.43, 1.87], "by_temperature_w_per_m_k": {"100 K": 0.433, "150 K": 0.805, "200 K": 1.17, "250 K": 1.48, "300 K": 1.73, "400 K": 2.1, "500 K": 2.33, "600 K": 2.48}, "notes_on_the_results": {"cautions": ["In this cell, halving or doubling the Gaussian changes the value at 100 K by 25%."]}}, "notes_on_the_results": {"remarks": ["1 of the 6 melts ended with crystallites or stacked layers, and is left out."]}, "run_times": ["r²SCAN+rVV10 relaxation, perturbation theory and Allen–Feldman sums in our DFT code (100 atoms): 292 s on 16 vCPUs (AMD EPYC)."]}